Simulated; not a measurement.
{"step": "Rh(CO)4* → Rh(CO)3* + CO*", "face": "Rh(111)", "about": "Part of a network of reactions for the thermal atomic layer deposition of Rh on itself. The slab was cut from the crystal at rev-vdW-DF2's lattice (a = 3.811 Å), and is 6.6 Å thick, with its lowest 50% of atoms held. In rev-vdW-DF2's tests of this slab with Cl, CO and an adatom, a finer k-mesh than the energies' moved an energy of adsorption by up to 0.01 eV (0.6%), a wider cell (where the site was the same) by 0.04 eV (2.1%), and more held layers by 0.06 eV (3.0%), where the percentages are of those energies' mean size. The clean slab has no moment in rev-vdW-DF2, but r²SCAN+rVV10 has a magnetic state that is 3 meV an atom lower, which isn't used.", "method": "Plane-wave PAW DFT in our DFT code. rev-vdW-DF2 made the structures and vibrations, from starts that learned potentials proposed, and r²SCAN+rVV10, optB88-vdW and RPBE are single points on those structures. optB88-vdW is close kin to rev-vdW-DF2, so their agreement shows little, and RPBE has no dispersion, so it binds large fragments too weakly. A star marks what is adsorbed. Each fragment is alone in its cell on a clean face, where a film that grows is crowded and rough. Energies are electronic, with no zero-point energy unless they say so. The slab is Rh64, with its lowest 32 atoms held, in a cell of 1.01 nm² by 25 Å, with a dipole correction. Its k-mesh is 2×2 shifted for structures and 3×3 shifted for energies, which are extrapolated from a Gaussian smearing of 0.2 eV. Each energy had a search for lower electronic states. rev-vdW-DF2's also tested for a magnet, and the other methods have spin only where it found one. Wavenumbers are with the slab held still, so by the reduced mass the stretch of a bond to one of its atoms is too low, by up to about half where that atom is much the lighter. Reactants and products are each at their lowest found, and apart, from runs that aren't among those timed here. Atoms count as bonded within 1.22 times the sum of their covalent radii plus 0.1 Å, and hollows of different stacking aren't told apart.", "search": "The learned potential PET-MAD began 18 scans and 40 guesses with the bonds half made, and refined the lowest, which it also tried at 24 other places. Another learned potential climbed from 32 copies of the lowest tops. DFT tried 4 of the lowest paths, and a lower one may exist. Moves between sites and conformers are taken to be faster than the step. One calculator jumped between all these structures, which is the likely cause of any warning on its trajectory's energy.", "known_errors": ["Against 15 barriers of small molecules on Ru, Rh, Ir and NiAl, derived from measurements (three are those of functionals that match molecular beams, one of them RPBE), the mean absolute error was 0.41 eV (46% of the mean size) in rev-vdW-DF2, 0.50 (55%) in r²SCAN+rVV10, 0.35 (39%) in optB88-vdW and 0.16 (18%) in RPBE. On average rev-vdW-DF2 put the 7 from the gas 0.56 eV (77%) too low, the 5 splittings on the surface 0.29 eV (31%) too low and the 3 recombinations 0.28 eV (22%) too high. In rev-vdW-DF2, 29 differences between them of over 0.2 eV (0.87 on average) were 58% off, and 86% had the right sign. So rev-vdW-DF2 missed our pass mark (0.2 eV and 25%, with differences under 50% off and 85% right in sign). RPBE met it. Trends between faces are barely tested. No measured case had a halogen, a precursor or a large ligand, or was on Mo or a silicide.", "In all 26 whole reactions that were checked against tabulated enthalpies (of metal halides, carbonyls and RuO₄), all four methods put the way from the gaseous precursor to the film too far uphill, by a mean 1.6 to 1.9 eV a molecule (47% to 57% of the mean size). Their spread doesn't show this error, and how it's shared among the steps is unknown.", "A random 162 steps were searched again on PET-MAD alone, about three times as hard and from another seed. In rev-vdW-DF2 its top was over 0.1 eV lower (about 14% of a typical barrier) in 24, and that much higher in 11. Only 10 of the lower ones were converged saddles that lead to the products, and those were at most 0.5 eV lower.", "As a test of the program alone, VASP made r²SCAN+rVV10 single points on the same structures for 1099 steps of smaller fragments without spin. Its barriers differed from our DFT code's by a mean 0.004 eV (0.6% of their mean size), and by at most 0.03."], "outcome": "On the lowest proposed path DFT found no saddle, and its start relaxed straight to the products. The top is no stationary point: DFT relaxed it with its reacting coordinates held where PET-MAD's path was highest, and with springs on any other bond within the adsorbate that was about to part.", "top_above_the_reactants_eV": {"r²SCAN+rVV10": 0.03, "optB88-vdW": 0.01, "RPBE": -0.05}, "rates": {"about": "By transition-state theory, at kT/h over the highest in free energy of the top and the two sides, with no tunnelling, diffusion or count of equivalent paths. Where two fragments meet, a constant is per site, and is to be multiplied by both coverages. The adsorbate's atoms vibrate harmonically on a rigid slab, with imaginary modes and those under 50 cm⁻¹ raised to that, which understates the entropy of what is loosely bound.", "°C": [200, 300, 400], "forward": {"rev-vdW-DF2_zero_point_change_to_the_top_eV": -0.01, "rev-vdW-DF2_prefactor_over_the_top_at_300_°C_per_s": "3.2e+12", "log10_rate_constant_per_s": {"rev-vdW-DF2": [12.4, 12.5, 12.5], "r²SCAN+rVV10": [12.3, 12.3, 12.4], "optB88-vdW": [12.5, 12.5, 12.5], "RPBE": [13.0, 13.1, 13.0], "range": [0.7, 0.8, 0.6], "range_without_RPBE": [0.2, 0.2, 0.1]}}}, "in_rev-vdW-DF2": {"apart": {"Rh(CO)4*": "Rh to 3 Rh; C to 3 Rh; C to 1 Rh (×2)", "Rh(CO)3*": "Rh to 3 Rh; C to 1 Rh (×2); C to 3 Rh", "CO*": "C to 3 Rh"}, "along_the_path": {"top": {"eV_against_the_top_on_the_structures_mesh": 0.0, "parting_Rh1–O3_Å": 2.79, "bonded": "Rh to 3 Rh; C to 3 Rh; C to 1 Rh (×2)"}, "after": {"eV_against_the_top_on_the_structures_mesh": -0.01, "parting_Rh1–O3_Å": 3.02, "bonded": "Rh to 3 Rh; C to 3 Rh; C to 1 Rh (×2)"}}, "at_the_top": {"bonds_to_the_slab_Å": {"Rh1–Rh(s)": [2.67, 2.77, 2.78], "C2–Rh(s)": [2.06, 2.06, 2.07], "C6–Rh(s)": [1.99], "C8–Rh(s)": [1.99]}, "own_bonds_Å": {"C2–O3": 1.2, "Rh1–C4": 1.91, "C4–O5": 1.15, "Rh1–C6": 1.99, "C6–O7": 1.18, "Rh1–C8": 1.99, "C8–O9": 1.18}, "bader_charge_e": -0.51, "bader_charges_e": {"Rh1": 0.43, "C2": 0.67, "O3": -1.06, "C4": 1.01, "O5": -1.08, "C6": 0.84, "O7": -1.08, "C8": 0.85, "O9": -1.08}, "work_function_eV": {"clean": 5.43, "with_it": 5.98}, "d_band_centre_of_the_bonded_atoms_when_clean_eV": -1.77, "largest_move_of_a_slab_atom_Å": 0.16, "wavenumbers_cm-1": "37 43 48 59 74 76 131 155 157 221 222 336 338 351 364 366 381 398 400 432 447 470 552 1637 1779 1793 2038", "structure_Å": "Rh1 0.00 0.00 2.34; C2 2.52 1.46 1.38; O3 2.40 1.41 2.58; C4 0.09 0.03 4.25; O5 0.12 0.04 5.40; C6 -0.45 -1.93 2.10; O7 -0.78 -2.80 2.82; C8 -1.87 0.65 2.12; O9 -2.77 0.86 2.85; Rh(s) 1.16 0.68 0.03; Rh(s) -1.55 0.72 0.15; Rh(s) -0.16 -1.69 0.15; Rh(s) 3.90 0.67 0.08; Rh(s) 2.52 3.05 0.07"}}, "notes": ["Another path has a saddle in rev-vdW-DF2, at +0.15 eV from this top.", "In RPBE the top lies below the reactants or the products, so the barrier is only the rise to the higher of those."], "notes_on_the_results": {"doubts": ["Rh(CO)4* has a ligand that touches its Rh only by another atom than the usual C, which is 2.77 Å away.", "Rh(CO)3* has a ligand that touches its Rh only by another atom than the usual C, which is 2.65 Å away."]}, "run_times": ["a search for a fragment's poses with the learned potential PET-MAD (73 atoms): 843 s on 16 vCPUs (AMD EPYC).", "a search for a step's saddles with the learned potential PET-MAD (73 atoms): 1,020 s on 16 vCPUs (AMD EPYC).", "rev-vdW-DF2 search for a saddle and its ends in our DFT code, with the learned potential PET-MAD choosing the steps, 2 runs (73 atoms): 572 to 1,367 s each on 16 vCPUs (AMD EPYC).", "rev-vdW-DF2 relaxation of a slab in our DFT code (64 atoms): 27 s on 16 vCPUs (AMD EPYC).", "rev-vdW-DF2 single point on a slab in our DFT code, with a search for lower electronic states, 3 runs (64 to 73 atoms): 18 to 405 s each on 16 vCPUs (AMD EPYC).", "r²SCAN+rVV10 single point on a slab in our DFT code, with a search for lower electronic states, 2 runs (64 to 73 atoms): 101 to 212 s each on 16 vCPUs (AMD EPYC).", "optB88-vdW single point on a slab in our DFT code, with a search for lower electronic states, 2 runs (64 to 73 atoms): 40 to 59 s each on 16 vCPUs (AMD EPYC).", "RPBE single point on a slab in our DFT code, with a search for lower electronic states, 2 runs (64 to 73 atoms): 29 to 61 s each on 16 vCPUs (AMD EPYC).", "searches for saddles and their ends with a learned potential, and not DFT (73 atoms): 30 s on one shared H100.", "rev-vdW-DF2 force constants of an adsorbate by finite differences in our DFT code, 2 runs (73 atoms): 643 to 856 s each on 16 vCPUs (AMD EPYC)."]}